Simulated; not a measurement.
{"formula": "CoAm2(SO4)2(TeO3)2", "space_group": "P-1", "property": "Bader charges", "method": {"name": "r²SCAN+U (U = 2.3 eV on Co), with Bader's analysis of the density", "program": "our DFT code", "known_error": "In our tests on over 100 crystals, our DFT code's and VASP's mean charges of an element differed by 0.01 e in the median, and by about 0.3 e at most, in perchlorates, where our DFT code's match a calculation with all the electrons."}, "notes": ["Sites are numbered by element in the order of the structure's list, and are given only where an element's atoms differ by 0.05 e or more.", "A Bader charge is not an oxidation state: in a salt it's usually smaller, and in an alloy it also counts how the atoms share the space.", "Our own script averages the atoms' charges, and gives any maximum of the density on a bond between two like atoms of a non-metal or metalloid to those atoms.", "The values leave out spin–orbit coupling.", "The remaining notes are on the crystal's structure and ground state.", "Nearly all the compounds of Am from which the hull is built are copies of like elements' compounds, so a missing competing phase is likelier than usual.", "A partly filled 5f shell has several states in r²SCAN, and a calculation can end in one that is up to 0.1 eV per atom above the lowest, with another gap and another ranking of the magnetic orders. In our tests against measurement, r²SCAN bound trivalent americium too weakly, by about 0.8 eV for each Am atom, and tetravalent by 0.4. So it can make americium divalent where it really isn't.", "The ground state's moments on americium are the spins alone, without the orbital moments that spin–orbit coupling brings. In trivalent americium, the usual kind, the orbital moment cancels the spin, so americium may really have no moment.", "r²SCAN puts the filled 5f levels of americium too high and the empty ones too low, so the real gap may be much wider than r²SCAN's, as it was by 1.5 to 2 eV in our tests of three dioxides.", "The ground state's two gaps alone don't show whether spin–orbit coupling has inverted the bands.", "With spin–orbit coupling a gap in r²SCAN+U is usually too narrow, unless the bands are inverted, so it needn't be nearer the real one than the gap without.", "r²SCAN+U can choose the wrong magnetic order, or give one to a crystal that really has none."], "caution": "The crystal's structure or ground state is in some doubt; see the notes after the results.", "values": {"mean_charges_e": {"Co": 1.45, "Am": 2.25, "Te": 2.4, "S": 4.08, "O": -1.35}, "charges_of_unlike_sites_e": {"O1": -1.4, "O2": -1.42, "O3": -1.42, "O4": -1.26, "O5": -1.26, "O6": -1.26, "O7": -1.43}, "mean_basin_volumes_Å3": {"Co": 8.9, "Am": 17.4, "Te": 19.8, "S": 3.5, "O": 15.2}}, "structure": {"cell": {"a": 5.361, "b": 8.034, "c": 8.209, "alpha": 63.97, "beta": 72.89, "gamma": 86.17}, "sites": [["Co", "1a", 0, 0, 0], ["Am", "2i", 0.0868, 0.2523, 0.5152], ["Te", "2i", 0.4824, 0.733, 0.1574], ["S", "2i", 0.2259, 0.7549, 0.7543], ["O", "2i", 0.0791, 0.6009, 0.7616], ["O", "2i", 0.1191, 0.7794, 0.9286], ["O", "2i", 0.1925, 0.9236, 0.5857], ["O", "2i", 0.2536, 0.922, 0.1636], ["O", "2i", 0.2597, 0.5654, 0.3934], ["O", "2i", 0.278, 0.1894, 0.7576], ["O", "2i", 0.5041, 0.7188, 0.7296]], "relaxed_in": "r²SCAN+U (U = 2.3 eV on Co)", "starting_structure": "a guess, made by putting other elements into another crystal's structure, with its cell estimated from like compounds, by learned potentials and a fit to DFT's volumes"}, "ground_state": {"method": "r²SCAN+U", "program": "our DFT code", "energy_above_hull_meV_per_atom": 0, "magnetic_order": "ferrimagnetic", "kind_of_order_is_decided_in_this_method": false}, "notes_on_the_results": {"notes": ["The remaining notes are on the crystal's structure and ground state.", "The magnetic order is undecided, since the lowest states are too close to rank with confidence.", "The gap depends on the order: in r²SCAN+U and on the same k-points, another state, with opposed spins and no net moment, has a gap that is 0.09 eV wider."]}, "run_times": {"this_property": ["Our DFT code, r²SCAN+U single point with Bader charges (21 atoms, 144 k-points, spin-polarised): 2.5 min on 16 vCPUs (Intel Xeon)."]}}